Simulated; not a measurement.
{"formula": "YAl3N4", "space_group": "Cm", "property": "a dopant's or impurity's charge states, levels and formation energy", "of": {"defect": "interstitial Na"}, "series": ["Guests between the atoms in YAl3N4 (Cm)", "Na between the atoms in different crystals"], "results": {"r²SCAN": {"method": {"name": "r²SCAN supercell at one k-point, searched from several starting structures in PBEsol, with more supplied afterwards, corrected for its size, and set against HSE06's band edges, with the energies of the states that are stable or nearly so from a larger supercell of 144 atoms", "program": "VASP 6.6.1 for the supercells and the alignment of the band edges, and our DFT code for the host's permittivities, gap in HSE06 and competing phases, with our own scripts for the search, the relaxations and the size correction", "known_error": "As it's run here, against 10 measured levels of interstitials (all in Si or Ge), this method was 0.08 eV off on average, or 7% of the gap (18% at worst), where guessing mid-gap is 27% off. Any that it didn't find in the gap (2) count as at its edge. That passed our mark. The tests of the method as it's run here weren't blind: the calculation, and our rules for which values count, were refined after results on those cases had been seen, though nothing was fitted to them. Formation energies were checked only for 8 interstitial 3d metals in Si, and were 0.43 eV (16%) from measured ones on average, and mostly too low.", "formation_energies": "They are VASP's, all raised by 0.05 eV, which is our DFT code's difference from it on single points at a charge of +1, each with its own elements. That is because VASP's PAW files here are lighter."}, "values": {"host_band_gap_in_HSE06_eV": 3.71, "stable_charges": [1, 0], "further_charges_may_be_stable": true, "transition_levels": [{"charges": "+1/0", "above_valence_band_eV": null, "below_conduction_band_eV": null}], "formation_energy_with_fermi_level_at_valence_band_top_eV": {"+1": -1.02, "0": null}, "formation_energy_with_fermi_level_in_mid_gap_eV": 0.84, "growth_for_these_energies": {"favours_the_defect": "most", "chemical_potentials_from_elements_at_0_K_eV": {"Na": 0.0}, "in_equilibrium_with": ["elemental Na"]}, "unpaired_electrons": {"+1": 0, "0": 1}}, "bader_charges": {"method": "Bader's partition of r²SCAN's density in our DFT code, on VASP's structures and spins, in units of e. They are usually much smaller than formal charges.", "by_the_cell's_charge": {"+1": {"guest": 0.81, "nearest_neighbours": [{"element": "Y", "count": 1, "mean_charge": 1.93, "in_the_perfect_crystal": 1.93}, {"element": "Al", "count": 3, "mean_charge": 2.48, "in_the_perfect_crystal": 2.48}, {"element": "N", "count": 6, "mean_charge": -2.32, "in_the_perfect_crystal": -2.33}]}}}, "second_code": {"method": "Our DFT code repeated the stable states in r²SCAN as single points on VASP's structures and spins, with its own PAW files and its own energies of the elements. It then searched each for a lower electronic state, with the spin free and the atoms held. The structures, the band edges, any change in a larger supercell and any hydrogen-like estimate are taken from the first calculation, so those aren't checked. For a localised carrier only the closed shell at its structure was repeated, since its energy is taken from that.", "formation_energy_from_the_elements_in_mid_gap": {"VASP_eV": 0.79, "dft_eV": 0.84, "difference_as_percent": 6.3}, "search_by_charge": {"+1": "It found no state more than 0.05 eV lower."}}}, "HSE06": {"method": {"name": "HSE06 supercell at one k-point, with the atoms relaxed from where r²SCAN left them after a search in PBEsol, and also from where the other hybrid did, and from the structures that were supplied afterwards, and corrected for its size, with r²SCAN's changes of energy in a larger supercell of 144 atoms", "program": "Our DFT code, after the semilocal runs in VASP 6.6.1, with our own scripts for the search, the relaxations and the size correction", "known_error": "As it's run here, against 9 measured levels of interstitials (all in Si or Ge), this method was 0.13 eV off on average, or 12% of the gap (28% at worst), where guessing mid-gap is 26% off. Any that it didn't find in the gap (2) count as at its edge. That missed our pass mark, since it lacked over a fifth of the levels. It gave no value for 1 more. The tests of the method as it's run here weren't blind: the calculation, and our rules for which values count, were refined after results on those cases had been seen, though nothing was fitted to them."}, "values": {"host_band_gap_eV": 3.73, "stable_charges": [1, 0], "further_charges_may_be_stable": true, "transition_levels": [{"charges": "+1/0", "rests_on": "a hydrogen-like model with r²SCAN's band mass", "above_valence_band_eV": 3.69, "below_conduction_band_eV": 0.04, "kind": "shallow donor"}]}}, "DD-RSH-CAM": {"method": {"name": "DD-RSH-CAM supercell at one k-point, with the atoms relaxed from where r²SCAN left them after a search in PBEsol, and from the structures that were supplied afterwards, and corrected for its size, with r²SCAN's changes of energy in a larger supercell of 144 atoms", "program": "Our DFT code, after the semilocal runs in VASP 6.6.1, with our own scripts for the search, the relaxations and the size correction", "known_error": "As it's run here, against 9 measured levels of interstitials (all in Si or Ge), this method was 0.23 eV off on average, or 20% of the gap (54% at worst), and mostly too high, where guessing mid-gap is 26% off. Any that it didn't find in the gap (2) count as at its edge. That missed our pass mark, since it lacked over a fifth of the levels. It gave no value for 1 more. The tests of the method as it's run here weren't blind: the calculation, and our rules for which values count, were refined after results on those cases had been seen, though nothing was fitted to them."}, "values": {"host_band_gap_eV": 4.26, "stable_charges": null, "transition_levels": [{"charges": "+1/0", "above_valence_band_eV": null, "below_conduction_band_eV": null}]}}}, "agreement": "The functionals r²SCAN and HSE06 agree that this defect can turn positive (a donor level), and that it is stable at a charge of +1 and 0. A level counts here however deep it is, and needn't dope the crystal. Further charges may be stable in each. The defect has no settled list of charges in DD-RSH-CAM. No level has a value in two of them. Levels that aren't settled in r²SCAN and DD-RSH-CAM are left out of this comparison, and may differ more. These results aren't independent: they share the structures that were supplied, the hybrids otherwise start from r²SCAN's structures and spins, or from each other's, and try no other charge, and r²SCAN takes HSE06's band edges.", "formation_energy_from_the_elements_in_mid_gap": {"about": "The guest comes from its element at 0 K, and any atom that it replaces returns to its own, so no compound limits their chemical potentials. The Fermi level is in the middle of HSE06's gap, and each method has its own lowest charge there. The elements have r²SCAN's structures and magnetic orders in each method, but for weak moments and moves worth under 0.05 eV, and any change that r²SCAN found in a larger supercell is added in each. Unless it's noted otherwise, the r²SCAN and rev-vdW-DF2 values are VASP's, shifted by our DFT code's difference from it on single points in r²SCAN. The HSE06 value comes from the same code and supercells as its levels, with no dispersion forces. The rev-vdW-DF2 value comes from single points in VASP on r²SCAN's structures and spins, at each charge within 0.5 eV of the lowest in r²SCAN. HSE06's and rev-vdW-DF2's formation energies haven't been checked against measurements.", "r²SCAN": {"program": "VASP, shifted towards our DFT code", "charge": 1, "energy_eV": 0.84}, "HSE06": {"program": "our DFT code", "charge": 1, "energy_eV": 0.88, "by_charge_with_fermi_level_at_valence_band_top_eV": {"+1": -0.99}}, "rev-vdW-DF2": {"program": "VASP, shifted towards our DFT code", "charge": 1, "energy_eV": 1.46}, "agreement": {"on_the_sign": "they agree", "spread_eV": 0.62, "spread_as_percent_of_the_mean_size": 58}}, "explaining_quantities": {"about": "These are for the first supercell, and the charges that came out stable, except those whose energy is only an estimate. Each functional relaxes from the last one's structure, and stops once it's predicted to gain under 8 meV more (16 in r²SCAN, after its first step), so distances may be a few hundredths of an Å off its own minimum, or still the last one's. One k-point can split bonds that should be equal, by as much as 6% for a soft centre in a narrow gap, and so a splitting of that size doesn't show a real distortion. A guest's move off its site may be false too. Orbitals are Kohn–Sham ones at the supercell's one k-point, which misses the band edges, and count from that functional's own valence-band top with no correction for the cell's charge, so they aren't transition levels. The nearest atoms needn't all be bonded.", "host_band_edges_on_r²SCAN's_structure_with_the_mean_potentials_aligned": {"r²SCAN": {"valence_band_top_eV": 0.0, "conduction_band_bottom_eV": 2.99}, "HSE06": {"valence_band_top_eV": -0.67, "conduction_band_bottom_eV": 3.04}}, "host_static_permittivity_in_r²SCAN_principal_values": [9.7, 9.8, 11.6], "r²SCAN": {"moments_and_shares": "within VASP's atomic spheres", "by_charge": {"+1": {"nearest_atoms_Å": {"N": [2.31, 2.31, 2.34, 2.57, 2.77, 2.77], "Al": [2.55, 2.73, 2.73], "Y": [2.61]}, "largest_move_of_a_host_atom_Å": 1.12, "the_cell's_moment_μB": 0, "highest_filled_orbital": {"eV": 0.1, "percent_on_the_guest": 0}, "lowest_empty_orbital": {"eV": 3.59, "percent_on_the_guest": 1}}, "0": {"is_settled": false, "nearest_atoms_Å": {"N": [2.33, 2.34, 2.35, 2.62, 2.7, 2.7], "Al": [2.59, 2.71, 2.71], "Y": [2.61]}, "largest_move_of_a_host_atom_Å": 1.14, "percent_of_the_trapped_carrier_on_the_guest": 0}}}, "HSE06": {"moments_and_shares": "Hirshfeld's and Voronoi's, in our DFT code", "by_charge": {"+1": {"nearest_atoms_Å": {"N": [2.3, 2.31, 2.34, 2.57, 2.78, 2.79], "Al": [2.55, 2.73, 2.74], "Y": [2.64]}, "largest_move_of_a_host_atom_Å": 1.12, "the_cell's_moment_μB": 0, "highest_filled_orbital": {"eV": 0.1, "percent_on_the_guest": 1}, "lowest_empty_orbital": {"eV": 4.37, "percent_on_the_guest": 1}}}}, "DD-RSH-CAM": {"moments_and_shares": "Hirshfeld's and Voronoi's, in our DFT code", "by_charge": {"+1": {"is_settled": false, "nearest_atoms_Å": {"N": [2.3, 2.31, 2.34, 2.58, 2.8, 2.8], "Al": [2.54, 2.74, 2.75], "Y": [2.64]}, "largest_move_of_a_host_atom_Å": 1.12, "the_cell's_moment_μB": 0, "highest_filled_orbital": {"eV": 0.11, "percent_on_the_guest": 1}, "lowest_empty_orbital": {"eV": 4.99, "percent_on_the_guest": 1}}, "0": {"is_settled": false, "nearest_atoms_Å": {"N": [2.25, 2.43, 2.54, 2.75], "Al": [2.58]}, "largest_move_of_a_host_atom_Å": 1.78, "the_cell's_moment_μB": 1, "moment_on_the_guest_μB": 0.02, "highest_filled_orbital": {"eV": 2.31, "percent_on_the_guest": 2}, "lowest_empty_orbital": {"eV": 4.36, "percent_on_the_guest": 4}}}}}, "structure": {"host": {"relaxed_in": "r²SCAN", "relaxed_by": "our DFT code", "cell": {"a": 11.845, "b": 3.271, "c": 5.736, "beta": 118.34}, "sites": [["Y", "2a", 0, 0, 0], ["Al", "2a", 0.2359, 0, 0.8852], ["Al", "2a", 0.4979, 0, 0.4855], ["Al", "2a", 0.7508, 0, 0.414], ["N", "2a", 0.053, 0, 0.6809], ["N", "2a", 0.3036, 0, 0.2896], ["N", "2a", 0.5731, 0, 0.2669], ["N", "2a", 0.7878, 0, 0.784]], "starting_structure": "an ordered model of a disordered alloy, made by putting other elements into a structure from the Materials Project or the Crystallography Open Database and relaxing it with the learned potential PET-OMat"}, "defect_in_r²SCAN": {"supercell_vectors_Å": [[0.0, -9.812, 0.0], [9.133, 0.0, 5.029], [-8.634, -4.906, 5.067]], "the_16_nearest_atoms_from_the_guest_by_charge_Å": {"+1": [["N", -1.65, -1.58, -0.35], ["N", -1.65, 1.58, -0.34], ["N", 1.02, 0.0, 2.11], ["Al", -2.52, 0.0, 0.45], ["N", 0.02, 0.0, -2.57], ["Y", 2.07, 0.0, -1.59], ["Al", 1.58, 1.66, 1.48], ["Al", 1.58, -1.67, 1.48], ["N", 2.27, 1.57, -0.17], ["N", 2.27, -1.58, -0.17], ["Al", -0.98, -1.63, -2.18], ["Al", -0.98, 1.64, -2.18], ["Y", -0.79, 0.0, 3.36], ["N", -2.8, 0.0, 2.33], ["Al", -2.2, -3.22, 0.51], ["Al", -2.2, 3.22, 0.51]], "0, not settled": [["N", -1.69, -1.57, -0.34], ["N", -1.69, 1.58, -0.34], ["N", 0.97, 0.0, 2.15], ["Al", -2.55, 0.0, 0.45], ["Y", 1.94, 0.0, -1.75], ["N", -0.11, 0.0, -2.62], ["N", 2.23, 1.51, -0.13], ["N", 2.23, -1.52, -0.13], ["Al", 1.54, 1.66, 1.5], ["Al", 1.54, -1.66, 1.5], ["Al", -1.03, 1.65, -2.18], ["Al", -1.03, -1.64, -2.18], ["Y", -0.83, 0.0, 3.38], ["N", -2.82, 0.0, 2.33], ["Y", 1.82, 3.16, -1.46], ["Y", 1.82, -3.17, -1.45]]}}}, "notes": {"on all the methods": ["Charges from +1 to −1 were calculated, in a supercell of 72 atoms whose images lie 9.8 Å apart. There, at one mean-value k-point, away from Γ, VASP relaxed 94 defect structures with PBEsol, and then, with r²SCAN, the best at each charge that the defect held. A relaxation stops, often at its first step in the second functional, once it is predicted to gain under 4 meV more in the first or 8 meV in the second (16 after its first step), and that gain is counted. One that runs out of steps may have up to 50 meV left. The size correction (after Kumagai and Oba) uses a static permittivity of 9.7 to 11.6 by axis. Of the structures in PBEsol, 36 began from random places, at charges of +1, 0 and −1, and nine of these came to no usable end. Where PBEsol left other forms near the best there, the lowest few were relaxed in r²SCAN too. Last, three in PBEsol began from the best structure of a nearby charge. That stage found no clearly lower state that is counted. After all that, one more structure was supplied, since other runs of ours suggested a lower state or a further stable charge. At 0 there was one from an earlier pass of this study, which only a hybrid had reached. That one was relaxed in r²SCAN in the first supercell and, if it was sound there, in the larger one, which decides. At 0 it gave no clearly lower state that is counted in r²SCAN.", "But for what was supplied, only its likeliest places and some random ones were calculated, so a lower one may have been missed.", "A guest that takes a host atom's site, and leaves that atom between the others, can count as this defect too, but the search often misses such forms. The values aren't compared with those of the two as separate defects, which may cost less.", "Only the nearest neighbours are listed, so longer bonds may be left out.", "Every value leaves out spin–orbit coupling, which in r²SCAN hardly changes the host's gap.", "The host was relaxed with its symmetry kept. On a coarser k-mesh that both codes took, VASP's gap with the supercell's PAW files differs from our DFT code's in HSE06 by −0.021 eV (−0.6%), and in DD-RSH-CAM by −0.032 eV (−0.8%).", "DD-RSH-CAM's share of exact exchange comes from the electronic permittivity in r²SCAN, and wasn't made self-consistent. Fitted to the screening in the random-phase approximation on r²SCAN's bands, its inverse range is 1.39 Å⁻¹.", "The search can still miss a lower structure. In 91 settled defects of a random sample, twelve further random starting structures at each charge that they held lowered the least energy at some Fermi level by over 0.1 eV in 11, in r²SCAN's first supercell. The median of those falls was 0.4 eV (17% of the gap), and the largest 1.9 eV. Counting unstable charges too, 27 of 424 states fell by over 0.1 eV. This record's values include no such further random structures.", "To scale any error here, 0.1 eV is 2.7% of this crystal's gap in HSE06. The tests and other runs of ours that the methods' notes cite mostly used earlier builds of the programs."], "on r²SCAN": ["Aligned by the mean electrostatic potential, HSE06's valence-band top lies 0.67 eV below r²SCAN's, and its conduction-band bottom 0.05 eV above r²SCAN's, whose gap is 2.99 eV with the supercell's settings. Unless it is said below, a deep level stays put while those edges move, so its depth changes by that edge's shift.", "With r²SCAN, VASP also relaxed the states that are stable or nearly so in a larger supercell, of 144 atoms whose images lie 12.4 Å apart, and corrected them likewise. That changed their energies by +0.37 eV at +1, +1.05 eV at 0, +0.19 eV at 0 with the electron trapped and +2.14 eV at −1. The results include those changes, while the structures are the first cell's. Any other charge takes the change of the nearest one that was repeated without a trapped carrier. Counting from the valence-band top, the first cell alone gave (+1/−1) at 3.58 eV. Not all of that is settled. A still larger cell might move (+1/0) and the formation energy by up to as much again, either way.", "It isn't known whether the defect can turn negative.", "At a charge of +1, it has 6 N at 2.31 to 2.77 Å, 3 Al at 2.55 to 2.73 Å and 1 Y at 2.61 Å, and 2 Al atoms have moved 1.1 Å away from it. At a charge of 0 the defect has the localised electron. 42% of its orbital is on one Y, with 26% in all on two more Y nearby. The first Y's 5 bonds to N, of 2.12 to 3.13 Å, change by between −0.05 and +0.18 Å.", "The following capture's numbers are only for information, and aren't settled, since the energy of one of its two charges isn't. At a charge of 0 the defect can capture a hole from the valence-band top, which frees 3.50 eV. The atoms then move, by 2.2 amu^½ Å in mass-weighted distance, and give 0.62 eV to phonons, so the emission peaks at 2.88 eV. That relaxation includes its change of +0.03 eV from the first supercell to the larger one in r²SCAN, since that cell changed the two charges' energies unequally. Of the first supercell's 0.59 eV, 0.15 eV is the correction for the cell's size, mostly for the ions' polarisation beyond it. The motion and its forces are only those within the cell. By the forces that set off that motion, the phonons' mean energy is 66 meV, and so the Huang–Rhys factor is 9.4. That makes the band 0.47 eV wide at half its height in the cold, and 0.51 eV at 300 K. The two states' parabolas cross 3.4 eV up, which is the classical barrier to capture without light. Any error in HSE06's gap passes into these energies.", "At a charge of 0 the electron is loosely trapped. In our tests such ones came out up to 1.1 eV deeper than in HSE06, so that charge's energy and levels aren't settled.", "These numbers aren't settled, and are only for information. With the Fermi level at the valence-band top, the formation energy came out at 2.48 eV at a charge of 0. A localised carrier's energy is from an orbital of the distorted cell without it, and moves with its band edge from r²SCAN to HSE06. Counted from the valence-band top, the runs put the level (+1/0) at 3.50 eV.", "With the Fermi level at the valence-band top, the formation energy is 7.92 eV at a charge of −1. By these runs that charge is never stable, and in a larger cell the defect may not keep it.", "With the Fermi level less than 1.02 eV above the valence-band top its energy is below zero, so it would form until it had pushed the Fermi level back.", "HSE06 often makes so wide a gap too narrow, by a few tenths of an eV or, in the widest, by over 2 eV, so levels may lie further from one edge or both than is given, and one just inside the true gap may be missed. The edges' error also passes into the formation energies of charged states, and of those with a shallow or localised carrier.", "The search was cut short on the side of more negative charges, so one that isn't counted may be stable near the conduction band.", "The chemical potentials rest on energies at 0 K in r²SCAN, by our DFT code, of the elements, the host and any competing phases, each relaxed within its symmetry and searched for lower magnetic states in small cells. Those phases were picked from lists of known and predicted crystals by earlier calculations and learned potentials' estimates, so one may have been missed. Unmeasured cells that seem to be only the host with a little of the guest weren't counted.", "At a charge of 0 and −1 the larger supercell changed the energy by far more than is usual, so the two cells may have relaxed to different structures, and the energies and levels there are less sure."], "on HSE06": ["Our DFT code then relaxed the perfect cell and six of the defect's structures in HSE06, on the same lattice. The perfect cell's atoms moved by up to 0.01 Å, which gained 0.02 eV, and the defect's structures were given the same moves beforehand. The valence-band top and the gap of 3.73 eV are HSE06's by our DFT code for the crystal's own cell, whose atoms were relaxed likewise, but on a k-mesh and with its symmetry kept. That widened the gap by 0.02 eV.", "At each structure's end our DFT code searched for a lower electronic state, with the net spin free. The atoms were held in that search, so it can miss a state that is lower only once they have moved. For the states that count it found none more than 0.03 eV lower.", "At a charge of 0 the defect was also relaxed from the structure and spin that it has in DD-RSH-CAM, which gave no clearly lower state that it holds tightly. Last, this hybrid relaxed the defect straight from each supplied structure. At 0 that gave no clearly lower state that is counted.", "With r²SCAN, VASP also relaxed the states that are stable or nearly so in a larger supercell, of 144 atoms whose images lie 12.4 Å apart, and corrected them likewise. That changed their energies by +0.37 eV at +1, +0.19 eV at 0 and +2.14 eV at −1. HSE06 wasn't run in that cell, and its energies at those charges are given the same changes. A still larger cell might move a level by up to as much again, either way. Any other charge takes the change of the nearest one that was repeated without a trapped carrier. Where its own electron is spread and not trapped, that state takes the change of the one without it.", "As the Fermi level rises through the gap, the defect's charge goes from +1 to 0. (+1/0) is shallow: no deeper state of its electron was found, and a hydrogen-like model with a calculated band mass of 0.29 free-electron masses binds it by roughly 0.037 eV. No negative state was found to be stable in the gap (but no starting structure in the search itself put a second electron into the first one's distortion).", "Counting from the valence-band top, the study from r²SCAN's energies, in HSE06's gap of 3.71 eV on r²SCAN's structure, has (+1/0) at 3.50 eV. That study's energy at a charge of 0 isn't plain r²SCAN's, whose self-interaction tends to spread a carrier. The trapped electron's energy is taken from its orbital, as calculated in the same structure without that carrier. Not all of that study's levels are settled.", "At a charge of +1, it has 6 N at 2.30 to 2.79 Å, 3 Al at 2.55 to 2.74 Å and 1 Y at 2.64 Å, and 2 Al atoms have moved 1.1 Å away from it.", "The defect's own relaxation in HSE06 gained 0.02 eV at +1, 0.01 eV at 0 and 0.01 eV at −1.", "A shallow level's depth isn't the hybrid's own, since the model takes the mass and permittivity that the study in r²SCAN used. HSE06 often makes so wide a gap too narrow, by a few tenths of an eV or, in the widest, by over 2 eV, so levels may lie further from one edge or both than is given, and one just inside the true gap may be missed.", "The search was cut short on the side of more negative charges, so one that isn't counted may be stable near the conduction band.", "At a charge of −1 the larger supercell changed the energy by far more than is usual, so the two cells may have relaxed to different structures, and the energies and levels there are less sure."], "on DD-RSH-CAM": ["Our DFT code then relaxed the perfect cell and five of the defect's structures in DD-RSH-CAM, on the same lattice. The perfect cell's atoms moved by up to 0.01 Å, which gained 0.03 eV, and the defect's structures were given the same moves beforehand. The valence-band top and the gap of 4.26 eV are DD-RSH-CAM's by our DFT code for the crystal's own cell, whose atoms were relaxed likewise, but on a k-mesh and with its symmetry kept. That widened the gap by 0.04 eV. DD-RSH-CAM's share of exact exchange falls from 100% at short range to 20% at long range, which is the inverse of the crystal's electronic permittivity, and is half way between at 0.3 Å.", "At a charge of 0 the atoms that have moved form a chain of bonds from the defect to its own image, and that structure has no energy from a larger supercell. In r²SCAN, 58 other states with such a chain rose in one by a median of 0.4 eV (6% of the gap) more than is usual for their crystal and charge, so the energy and levels at that charge aren't settled.", "At each structure's end our DFT code searched for a lower electronic state, with the net spin free. The atoms were held in that search, so it can miss a state that is lower only once they have moved. For the states that count it found none more than 0.03 eV lower.", "Last, this hybrid relaxed the defect straight from each supplied structure. At 0 that gave no clearly lower state that is counted.", "With r²SCAN, VASP also relaxed the states that are stable or nearly so in a larger supercell, of 144 atoms whose images lie 12.4 Å apart, and corrected them likewise. That changed their energies by +0.37 eV at +1, +0.19 eV at 0 and +2.14 eV at −1. DD-RSH-CAM wasn't run in that cell, and its energies at those charges are given the same changes. A still larger cell might move a level by up to as much again, either way. Any other charge takes the change of the nearest one that was repeated without a trapped carrier. Where its own electron is spread and not trapped, that state takes the change of the one without it.", "As the Fermi level rises through the gap, the defect's charge seems to go from +1 to 0. (+1/0) isn't settled, and came out 4.08 eV above the valence-band top and 0.18 eV below the conduction-band bottom. No negative state was found to be stable in the gap (but no starting structure in the search itself put a second electron into the first one's distortion).", "Counting from the valence-band top, the study from r²SCAN's energies, in HSE06's gap of 3.7 eV, has (+1/0) at 3.50 eV. That puts (+1/0) 0.21 eV below HSE06's conduction-band bottom. That study's energy at a charge of 0 isn't plain r²SCAN's, whose self-interaction tends to spread a carrier. The trapped electron's energy is taken from its orbital, as calculated in the same structure without that carrier. Not all of that study's levels are settled.", "At a charge of +1, it has 6 N at 2.30 to 2.80 Å, 3 Al at 2.54 to 2.75 Å and 1 Y at 2.64 Å, and 2 Al atoms have moved 1.1 Å away from it. At a charge of 0, with one unpaired electron and 43% of the atoms' spin on one Al and one Y, it has 3 N at 2.25 to 2.54 Å and 1 Al at 2.58 Å, and one Al atom has moved 1.8 Å away from it.", "The defect's own relaxation in DD-RSH-CAM gained 0.03 eV at +1, 0.03 eV at 0 and 0.03 eV at −1.", "The following capture's numbers are only for information, and aren't settled, since its level isn't. At a charge of 0 the defect can capture a hole from the valence-band top, which frees 4.08 eV. The atoms then rearrange, by 21.4 amu^½ Å in mass-weighted distance, and give 1.95 eV to phonons, so the emission peaks at 2.14 eV. Of that relaxation, 0.26 eV is the correction for the cell's size, mostly for the ions' polarisation beyond it. The motion and its forces are only those within the cell. An atom moves by 1.5 Å or more, even to the nearest copy of the final structure. Any error in DD-RSH-CAM's gap passes into these energies. So this capture's relaxation probably includes a step from one well to another, which one pair of parabolas doesn't describe, and no phonon energy, Huang–Rhys factor, barrier or width is given.", "At a charge of −1 the larger supercell changed the energy by far more than is usual, so the two cells may have relaxed to different structures, and the energies and levels there are less sure."]}, "run_times": ["HSE06 single point, with a search for lower states, in our DFT code (72 atoms): 341 s on 8 vCPUs (Intel Xeon).", "HSE06 relaxation, with a search for lower states, in our DFT code, 7 runs (72 to 73 atoms): 165 to 1,620 s each on 8 vCPUs (AMD EPYC, Intel Xeon).", "HSE06 band edges of the host in our DFT code (8 atoms): 15 s on 16 vCPUs (AMD EPYC).", "HSE06 relaxation of the host's own cell in our DFT code (8 atoms): 34 s on 8 vCPUs (AMD EPYC).", "HSE06 band edges of the host in our DFT code (8 atoms): 35 s on 8 vCPUs (Intel Xeon).", "DD-RSH-CAM single point, with a search for lower states, in our DFT code, 2 runs (72 to 73 atoms): 229 to 455 s each on 8 vCPUs (Intel Xeon).", "DD-RSH-CAM relaxation, with a search for lower states, in our DFT code, 6 runs (72 to 73 atoms): 224 to 1,635 s each on 8 vCPUs (AMD EPYC, Intel Xeon).", "DD-RSH-CAM band edges of the host in our DFT code (8 atoms): 25 s on 16 vCPUs (AMD EPYC).", "DD-RSH-CAM relaxation of the host's own cell in our DFT code (8 atoms): 42 s on 8 vCPUs (AMD EPYC).", "DD-RSH-CAM band edges of the host in our DFT code (8 atoms): 39 s on 8 vCPUs (AMD EPYC).", "HSE06 single point of a reference in our DFT code (1 atoms): 16 s on 8 vCPUs (AMD EPYC).", "r²SCAN single point, with a search for lower states, in our DFT code, 3 runs (72 to 73 atoms): 49 to 92 s each on 8 vCPUs (AMD EPYC, Intel Xeon).", "r²SCAN single point of a reference in our DFT code (1 atoms): 2 s on 8 vCPUs (AMD EPYC)."]}